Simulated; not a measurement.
{"formula": "C11H17Cl3O4", "space_group": "P2_1", "property": "orbital make-up of the electronic states", "method": {"name": "r²SCAN+rVV10, with Löwdin's projections of the states", "program": "our DFT code", "known_error": "In our tests on 61 crystals, our DFT code and VASP agreed within 0.05 eV on a centre and 1 point on a share nine times in ten, but another choice of orbitals often changes a share by 10 to 60% of itself, and typically moves a centre by 0.1 eV, or by 0.3 for an early metal's d and 0.7 for a metal's p."}, "notes": ["Our DFT code projects the states on free atoms' orbitals, made orthogonal by Löwdin's method, and our own script averages over energy, so counts and shares are approximate.", "A shell's centre is the mean energy of the middle 80% of its filled states, over all its element's atoms, and its marks are the means around their 10% and 90% points. Its count includes its share of the bonds, so a formally empty shell has one too.", "What a shell has below the lowest energy that is counted, as in the 2s bands of N, O and F, is left out, so its count can be short.", "Energies are from the valence-band top, and states are counted down to −12 eV. A shell may have gaps between its marks, so its centre is a mean and needn't be a level. Weight in a distant band can pull a mark far out, and the centre too.", "The shares of the highest filled and the lowest empty state are means over any states that are degenerate with them. Those within 0.3 eV can differ, since a flatter band nearby can outweigh that state.", "The remaining notes are on the crystal's structure and ground state.", "In a crystal of molecules, the gap in r²SCAN+rVV10 was typically 35 to 45% narrower than by G₀W₀ in our tests."], "caution": "Some of these results are doubtful; see the notes after them.", "values": {"filled_shells": {"C 2p": {"electrons_per_atom": 2.7, "centre_eV": -4.39, "lower_mark_eV": -8.3, "upper_mark_eV": -1.3}, "H 1s": {"electrons_per_atom": 0.7, "centre_eV": -4.73, "lower_mark_eV": -9.9, "upper_mark_eV": -1.4}, "O 2p": {"electrons_per_atom": 4.7, "centre_eV": -3.26, "lower_mark_eV": -7.9, "upper_mark_eV": -0.3}, "Cl 3p": {"electrons_per_atom": 5.0, "centre_eV": -2.75, "lower_mark_eV": -6.2, "upper_mark_eV": -1.3}}, "shares_within_0.3_eV_of_the_valence_band_top_percent": {"O 2p": 66, "C 2p": 24, "H 1s": 6, "Cl 3p": 1, "the rest": 3}, "shares_within_0.3_eV_of_the_conduction_band_bottom_percent": {"Cl 3p": 44, "C 2p": 12, "H 1s": 2, "the rest": 42}, "shares_of_the_highest_filled_state_percent": {"O 2p": 67, "C 2p": 23, "H 1s": 6, "the rest": 3}, "shares_of_the_lowest_empty_state_percent": {"Cl 3p": 44, "C 2p": 11, "H 1s": 2, "the rest": 43}}, "structure": {"cell": {"a": 10.04, "b": 6.044, "c": 11.103, "beta": 93.81}, "sites": [["C", "2a", 0.014, 0.0193, 0.2847], ["C", "2a", 0.1187, 0.7149, 0.1589], ["C", "2a", 0.1387, 0.8355, 0.0429], ["C", "2a", 0.1322, 0.8686, 0.27], ["C", "2a", 0.1596, 0.7044, 0.374], ["C", "2a", 0.212, 0.5142, 0.1899], ["C", "2a", 0.263, 0.52, 0.9775], ["C", "2a", 0.2597, 0.5468, 0.3233], ["C", "2a", 0.2889, 0.1849, 0.6187], ["C", "2a", 0.3247, 0.5, 0.1049], ["C", "2a", 0.4059, 0.2878, 0.1203], ["H", "2a", 0.0072, 0.6181, 0.7964], ["H", "2a", -0.0019, 0.6181, 0.5419], ["H", "2a", 0.0153, 0.656, 0.1479], ["H", "2a", 0.0745, 0.4204, 0.7006], ["H", "2a", 0.0412, 0.4351, 0.381], ["H", "2a", 0.1538, 0.3617, 0.178], ["H", "2a", 0.1848, 0.3957, 0.9598], ["H", "2a", 0.2216, 0.9721, 0.2656], ["H", "2a", 0.1931, 0.1912, 0.5671], ["H", "2a", 0.1988, 0.7865, 0.4565], ["H", "2a", 0.2698, 0.392, 0.3736], ["H", "2a", 0.3362, 0.504, 0.9098], ["H", "2a", 0.3443, 0.1445, 0.0937], ["H", "2a", 0.3574, 0.6276, 0.3297], ["H", "2a", 0.3917, 0.6426, 0.1219], ["H", "2a", 0.4438, 0.2662, 0.2141], ["H", "2a", 0.4916, 0.2915, 0.0646], ["O", "2a", 0.0421, 0.1675, 0.3836], ["O", "2a", 0.0381, 0.5952, 0.4007], ["O", "2a", 0.0959, 0.0209, 0.0226], ["O", "2a", 0.2059, 0.7379, 0.9569], ["Cl", "2a", 0.2682, 0.0357, 0.7525], ["Cl", "2a", 0.3402, 0.4621, 0.6505], ["Cl", "2a", 0.4049, 0.0532, 0.5287]], "relaxed_in": "r²SCAN+rVV10", "starting_structure": "a measured one from the Crystallography Open Database"}, "ground_state": {"method": "r²SCAN+rVV10", "program": "our DFT code", "energy_above_hull_meV_per_atom": 195, "magnetic_order": "none"}, "notes_on_the_results": {"notes": ["The rest of the states lies in shells that aren't named, such as most elements' outer s, or in no orbital, as between the atoms. At the conduction-band bottom it is so large that the named shells are a poor description.", "The remaining notes are on the crystal's structure and ground state.", "Its volume ends 6% smaller than in the measured structure from which it began. The calculation leaves out thermal and zero-point expansion."]}, "run_times": {"this_property": ["Our DFT code, r²SCAN+rVV10 single point with density of states (70 atoms, 36 k-points, 270-point k-mesh for the density of states): 4.6 min on 16 vCPUs (Intel Xeon)."]}}